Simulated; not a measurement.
{"formula": "Ni2ScSnO6", "space_group": "R3", "property": "magnetic ground state among collinear orders", "method": {"name": "r²SCAN+U (U = 2.4 eV on Ni)", "program": "dft", "known_error": "On oxides and halides with a U in our tests, it told rightly whether a magnet has a net moment or is an antiferromagnet in 158 of 184, missed measured ordered moments by 0.3 μB on average, and gave an order to 10 of 11 that really have none. Its competing phases and elements may have used any of our builds. Put on one zero, their energies agreed within 0.13 meV per atom in nine of ten, but about one magnetic run in fifty ended in another state."}, "notes": ["The moments are spins alone, and a site's is that within a sphere whose radius is about 0.4 of its atom's shortest bond.", "A label such as Ni1 counts that element's sites, in the structure's order.", "The values with spin–orbit coupling rest on a further run, with no atom moved and the spins started along c. All the others leave it out.", "The polarisation is averaged over about 0.1 eV."], "caution": "Some of these results are doubtful; see the notes after them.", "structure": {"cell": {"a": 5.157, "c": 13.945}, "sites": [["Ni", "3a", 0, 0, 0], ["Ni", "3a", 0, 0, 0.4976], ["Sc", "3a", 0, 0, 0.2041], ["Sn", "3a", 0, 0, 0.7002], ["O", "9b", 0.0111, 0.3079, 0.0947], ["O", "9b", 0.0201, 0.7104, 0.5967]], "relaxed_in": "r²SCAN+U (U = 2.4 eV on Ni)", "starting_structure": "a calculated one from the Alexandria database"}, "values": {"magnetic_order": "ferromagnetic", "kind_of_order_is_decided_in_this_method": false, "net_moment_μB_per_formula_unit": 3.0, "magnetisation_T": 0.33, "site_moments_μB": {"Ni1": 1.42, "Ni2": 1.5}, "spin_polarisation_at_fermi_level_percent": 100, "whole_band_gap_of_the_insulating_spin_eV": 3.79, "with_spin_orbit": {"sizes_of_spin_moments_μB": {"Ni": 1.46}, "net_spin_moment_μB_per_formula_unit": 3.0}, "without_it_on_the_same_k_points": {"sizes_of_spin_moments_μB": {"Ni": 1.46}, "net_spin_moment_μB_per_formula_unit": 3.0}, "list_of_orders": [{"order": "parallel spins", "energy_meV_per_magnetic_atom": 0}, {"order": "spins opposed in 1/6 of the Ni1–Ni2 pairs at 3.76 Å and 1/6 at 3.80 Å", "energy_meV_per_magnetic_atom": 19.9}, {"order": "spins opposed in 1/3 of the Ni1–Ni2 pairs at 3.76 Å and 1/3 at 3.80 Å", "energy_meV_per_magnetic_atom": 49}, {"order": "spins opposed in 2/3 of the Ni1–Ni2 pairs at 3.76 Å and 1/3 at 3.80 Å", "energy_meV_per_magnetic_atom": 67}, {"order": "spins opposed in all of the Ni1–Ni2 pairs at 3.76 Å and none at 3.80 Å", "energy_meV_per_magnetic_atom": 76}]}, "ground_state": {"method": "r²SCAN+U", "program": "dft", "energy_above_hull_meV_per_atom": 59}, "notes_on_the_results": {"notes": ["By their coarse meshes of k-points, the list's energies can be several meV off.", "The magnetic order is undecided, since the lowest states are too close to rank with confidence. One of them has opposed spins and no net moment, and the values are for another.", "This is the lowest state found from ten collinear starts. The list's distances and energies, per Ni, are from rougher runs with fewer k-points, on the structure relaxed from parallel spins. With the two compared states relaxed and with the full k-points, the best other state (spins opposed in 1/3 of the pairs at 3.76 Å and 1/3 at 3.80 Å) lies 2.8 meV per Ni higher. The gap depends on the order: in r²SCAN+U and on the same k-points, another state, with opposed spins and no net moment, has a gap of 0.53 eV. The list leaves out further states, from +71 up.", "The best other state, which lay at +49 meV per Ni in the rougher runs, has relaxed into a structure that differs from the ground state's by a strain of up to 2.4% and shifts of up to 0.07 Å. A start with parallel spins that is relaxed from there reaches no clearly lower form.", "The Ni ions lie on a symmetry axis and, by a rough count from the net moment, may have their d level partly filled, and no run started from a Jahn–Teller distortion that alternates from ion to ion. So r²SCAN+U could have missed a gap that needs such a distortion, or an order of the orbitals or charges.", "The electrons with a U may settle in several states, and this is the lowest that a search found in this cell.", "It is a half-metal, with its gap in the minority spin.", "The crystal comes out as a metal with its U, which suits insulators: a U favours moments, and an order of charges or orbitals that would open a gap can be missed."]}}